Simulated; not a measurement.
{"formula": "SnS2", "space_group": "I-42d", "property": "spin–orbit splittings at the band edges", "method": {"name": "r²SCAN with spin–orbit coupling", "program": "dft", "known_error": "In our tests on 11 semiconductors with no atom heavier than tellurium, r²SCAN's split-off energies were typically 5% under the measured ones (in Carrier and Wei, arXiv:cond-mat/0403409), while its gaps are usually too narrow, and its spin splittings have had only one test against measurement (Sakano et al., arXiv:1205.3005)."}, "notes": ["The bands, and so the gap, were made self-consistent with spin–orbit coupling, with no atom moved.", "The remaining notes are on the crystal's structure and ground state.", "The gap in r²SCAN+rVV10 is typically 20 to 30% too narrow, by our tests."], "structure": {"cell": {"a": 5.611, "c": 10.301}, "sites": [["Sn", "4a", 0, 0, 0], ["S", "8d", 0.2629, 0.25, 0.125]], "relaxed_in": "r²SCAN+rVV10", "starting_structure": "a calculated one from the Open Quantum Materials Database"}, "values": {"r²SCAN_gap_without_the_coupling_eV": 2.18, "r²SCAN_gap_with_the_coupling_eV": 2.17, "valence_top_at": "Γ", "conduction_bottom_at": "Γ", "valence_spin_splitting_meV": 0, "valence_spin_splitting_coefficient_α_eV_Å": 0.08, "conduction_spin_splitting_meV": 0, "conduction_spin_splitting_coefficient_α_eV_Å": "under 0.05"}, "measured": ["Measured on SnS2 (P-3m1): band gap 2.2 eV (298 K, direct).", "Measured on SnS2 (P-3m1): band gap 2.1 eV (n-type).", "Measured on SnS2 (phase not stated): band gap 2.18 eV (bulk)."], "ground_state": {"method": "r²SCAN+rVV10", "program": "dft", "energy_above_hull_meV_per_atom": 108, "magnetic_order": "none"}, "notes_on_the_results": {"notes": ["Without the coupling, the valence edge at Γ has three levels within 167 meV. With it, the second pair of levels there lies 150 meV lower than the first, and the third 198 meV lower. The closest fit to one threefold level has a split-off energy of 65 meV. That doesn't count as a value, since unrelated levels can fit an energy so far under their spread by chance.", "Without the coupling, the conduction edge isn't a threefold level that lies clear of the other bands, so it gets no split-off energy.", "Spins at the valence edge: the band's two branches lie within 1 meV of each other. Near Γ they part by 2αk, with a linear coefficient α of 0.08 eV Å across [0 0 1] and next to nothing along it. The spins turn the opposite way to k as k goes round the point, in Dresselhaus's pattern. Their component along any one axis makes up at most 50% of their squared length, with each direction of k weighted by its splitting squared. Rashba's pattern makes up 0% of the spins' squared length, with the same weights.", "Spins at the conduction edge: the band's two branches lie within 1 meV of each other. Near Γ they have no splitting that is linear in k, or one with a coefficient under 0.05 eV Å. The fit gives about 0.007, which is too small to be resolved here.", "The remaining notes are on the crystal's structure and ground state.", "The crystal lies 108 meV per atom above another structure of this formula, a measured one (COD 7038079) in space group P-3m1."]}, "run_times": {"this_property": ["r²SCAN single point, 2 runs (6 atoms): 7 s (75 k-points) and 11 s (245 k-points) on 4 vCPUs (Intel Xeon).", "r²SCAN single point with band energies, 2 runs (6 atoms, 75 k-points): 6 s (bands at 3 k-points) and 10 s (bands at 61 k-points) on 4 vCPUs (Intel Xeon).", "r²SCAN+SOC single point with band energies (6 atoms, 75 k-points, with a search for the band edges over many further k-points): 11 s on 16 vCPUs (AMD EPYC).", "Together these used 5.2 vCPU-minutes."]}}